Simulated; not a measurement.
{"formula": "NaTl2MnCl6", "space_group": "I4/m", "property": "magnetocrystalline anisotropy and orbital moments", "method": {"name": "r²SCAN with spin–orbit coupling, in the projected form, by second variation", "program": "dft", "known_error": "Our tests hardly cover such a crystal, and so don't give its error. r²SCAN has no unique form for spins that can tilt. On 60 random magnets with small cells, in the DFT code but with older PAW data and coarser k-meshes, the spin–orbit part in its multicollinear form, which we trust less, differed from the projected form's by a median of 21%, and had the other sign for 6. In the projected form, second variation came within 10% of self-consistent runs for 56 of the 58 of those that had both."}, "notes": ["With so heavy an element, second variation can be a third off a self-consistent result.", "None of the insulators with first-row d³ or high-spin d⁵ ions that we set against measurement had a measured anisotropy over 0.3 meV per magnetic atom. Where the calculated one was larger, PBE and r²SCAN have differed by as much as a factor of two or three.", "The anisotropy is for 0 K, and includes the dipolar energy. We haven't tested the orbital moments against measurements.", "An element's sites are numbered as they come in the structure.", "The remaining notes are on the crystal's structure and ground state.", "In our tests on five chlorides and bromides, the gap in r²SCAN with a U was up to 1.5 eV too narrow.", "r²SCAN+U+rVV10 can choose the wrong magnetic order, or give one to a crystal that really has none."], "caution": "Some of these results are doubtful; see the notes after them.", "values": {"anisotropy_constant_MJ_per_m3": 0.27, "anisotropy_energy_meV_per_magnetic_atom": 0.42, "easy_axis": "c", "direction_is_clear_of_the_known_error": null, "spin_magnetisation_T": 0.19, "orbital_moments_μB": {"spins along c": {"Mn": -0.007}, "spins along [0.69 1 0]": {"Mn": 0.005}}}, "structure": {"cell": {"a": 6.866, "c": 10.667}, "sites": [["Na", "2a", 0, 0, 0], ["Tl", "4d", 0, 0.5, 0.25], ["Mn", "2b", 0, 0, 0.5], ["Cl", "4e", 0, 0, 0.255], ["Cl", "8h", 0.2135, 0.3267, 0]], "relaxed_in": "r²SCAN+U+rVV10 (U = 1.7 eV on Mn)", "starting_structure": "a calculated one from the Alexandria database"}, "ground_state": {"method": "r²SCAN+U+rVV10", "program": "dft", "energy_above_hull_meV_per_atom": 49, "magnetic_order": "ferromagnetic"}, "notes_on_the_results": {"notes": ["These values may be far off, even in sign, since it is an insulator whose Mn has 4 of one spin's d orbitals, and none of the other's, over 80% full.", "Spin–orbit coupling is added to the collinear state by second variation. In r²SCAN the spin moments within atomic spheres are Mn 3.62, Cl1 0.05 μB. This calculation leaves out the U, so its moments and gap differ from the ground state's. Without spin–orbit coupling, and on a rough k-mesh, the gap is about 0.7 eV.", "The easiest direction comes out as c. Spins along [0.69 1 0] cost 0.42 meV per magnetic atom more, and along [1 −0.69 0], the hardest, 0.42. The barrier between the first two is K = 0.266 MJ/m³.", "In meV per magnetic atom, the energy along [0.69 1 0] less that along c is made of +0.41 from spin–orbit coupling in second variation and +0.01 from the dipolar fields between the atoms (without a sample's shape). Half the change in each element's spin–orbit energy is Na +0.00, Tl +0.01, Mn +0.50, Cl −0.09. That splits what two elements cause together equally between them, and would add up to the first part if second order were exact.", "Orbital moments are means over a site's atoms, projected on orthogonalised (Löwdin) atomic orbitals, in second variation, and positive where parallel to the atom's spin.", "The anisotropy field 2|K|/M would be 3.60 T and the hardness 3.12, but no field, magnetic hardness or energy product is given as a value where μ₀M is under 0.2 T.", "The dipolar part is summed over the spin density of the run without spin–orbit coupling. It leaves out each atom's field on itself, taking an atom to be all the points that lie nearest to it.", "In its projected form, r²SCAN sees the spin density only along the direction that is being tested, so a tilt of the spins away from that direction has no exchange field.", "The finest k-mesh has 512 points, with a smearing of 0.05 eV. The directions are compared by their free energies at that smearing. The PAW data and the cutoff, of 528 eV, are the defaults of the DFT code.", "The remaining notes are on the crystal's structure and ground state.", "The crystal's relaxation began in space group P-1 with 10 atoms in the primitive cell, and ended within 0.03 Å of the higher symmetry of space group I4/m."]}, "run_times": {"this_property": ["r²SCAN single point (10 atoms, 4×4×4 k-mesh, spin-polarised): 30 s on 4 vCPUs (Intel Xeon).", "NumPy and SciPy, dipolar sum over the spin density: 9 s on 4 vCPUs (Intel Xeon).", "r²SCAN single point with force-theorem magnetic anisotropy, continued from the converged state (10 atoms, 4×4×4 k-mesh, 8×8×8 k-mesh for the non-self-consistent bands, spin-polarised): 4.1 min on 4 vCPUs (Intel Xeon).", "Together these used 19 vCPU-minutes."]}}